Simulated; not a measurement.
{"formula": "Al2TeO6", "space_group": "P4_2/mnm", "property": "Seebeck coefficient against doping and temperature", "of": {"carriers": "holes"}, "method": {"name": "Boltzmann equation at a constant relaxation time, on r²SCAN's bands with spin–orbit coupling", "program": "The DFT code and BoltzTraP2 26.3.1", "known_error": "In our only tests with gaps over 1 eV in r²SCAN, on three oxides and TiCoSb, whose gaps reach 2.2 eV, it fell short of all 14 measured coefficients, typically by a third. Our checks add no k-points between the lines that a note describes, so a value can occasionally be off by several times what they show, above all where many bands cross near an edge, as in a supercell."}, "notes": ["Each mass is that of one parabolic band with as many holes and the same conductivity or Seebeck coefficient.", "The values without an axis are for grains of all orientations side by side.", "While one sign of carrier conducts, the coefficient depends on how the relaxation time changes with energy, and not on its length. The second set of values has scattering in proportion to the density of states, which in doped crystals missed measurements by more, nearly always falling short, and sometimes had the wrong sign.", "The highest power factor is sought among the dopings of 10¹⁷ to 10²¹ per cm³ that give the coefficient the carriers' own sign, and leave the Fermi level within 0.5 eV of the gap.", "Doping only moves the Fermi level in the static crystal's bands, which is crude at 10²¹ per cm³. Phonon drag and polarons are left out, and whether the crystal can be so doped or so heated isn't calculated.", "The remaining notes are on the crystal's structure and ground state.", "The gap in r²SCAN is typically 20 to 30% too narrow, by our tests."], "structure": {"cell": {"a": 4.455, "c": 8.724}, "sites": [["Al", "4e", 0, 0, 0.335], ["Te", "2a", 0, 0, 0], ["O", "4f", 0.3066, 0.3066, 0], ["O", "8j", 0.3038, 0.3038, 0.332]], "relaxed_in": "r²SCAN", "starting_structure": "a guess, made by putting other elements into another crystal's structure, and relaxing or resizing it with learned potentials"}, "values": {"net_doping_per_cm3": [1e+18, 1e+19, 1e+20, 1e+21], "seebeck_coefficient_microvolt_per_K": {"300 K": [532, 335, 154, 44], "600 K": [625, 428, 236, 85], "900 K": [682, 484, 289, 121]}, "seebeck_coefficient_with_scattering_by_density_of_states_microvolt_per_K": {"300 K": [484, 288, 113, 21], "600 K": [571, 374, 184, 42], "900 K": [622, 424, 231, 66]}, "seebeck_coefficient_by_axis_microvolt_per_K": {"a": {"300 K": [532, 335, 154, 43], "600 K": [624, 427, 235, 84], "900 K": [680, 482, 287, 118]}, "c": {"300 K": [null, null, 154, null], "600 K": [627, 430, 238, 89], "900 K": [686, 488, 294, 127]}}, "conductivity_over_relaxation_time_1e18_per_ohm_m_s": {"300 K": [0.02, 0.2, 2.0, 17], "600 K": [0.019, 0.19, 1.9, 16], "900 K": [0.018, 0.18, 1.7, 16]}, "conductivity_over_relaxation_time_by_axis_1e18_per_ohm_m_s": {"a": {"300 K": [0.023, 0.23, 2.2, 18], "600 K": [0.021, 0.21, 2.1, 18], "900 K": [0.02, 0.2, 1.9, 17]}, "c": {"300 K": [null, null, 1.5, 14], "600 K": [0.015, 0.15, 1.5, 13], "900 K": [0.014, 0.14, 1.4, 13]}}, "fermi_level_below_the_valence_band_top_eV": {"300 K": [-0.09, -0.03, 0.05, 0.24], "600 K": [-0.25, -0.13, 0.01, 0.23], "900 K": [-0.42, -0.24, -0.05, 0.21]}, "conductivity_mass_in_electron_masses": {"300 K": [1.4, 1.4, 1.4, 1.7], "600 K": [1.5, 1.5, 1.5, 1.7], "900 K": [1.6, 1.6, 1.6, 1.8]}, "seebeck_mass_in_electron_masses": {"300 K": [1.3, 1.3, 1.4, 1.5], "600 K": [1.4, 1.4, 1.4, 1.5], "900 K": [1.4, 1.4, 1.4, 1.5]}, "highest_power_factor_over_relaxation_time_1e10_W_per_m_K2_s": {"300 K": 4.7, "600 K": 13, "900 K": 23}, "doping_at_that_power_factor_per_cm3": {"300 K": 1e+20, "600 K": 4e+20, "900 K": 7e+20}, "seebeck_coefficient_at_that_power_factor_microvolt_per_K": {"300 K": 131, "600 K": 136, "900 K": 142}, "gap_of_these_bands_eV": 3.07}, "ground_state": {"method": "r²SCAN", "program": "dft", "energy_above_hull_meV_per_atom": 0, "magnetic_order": "none"}, "notes_on_the_results": {"notes": ["The bands have a gap of 3.07 eV, against a gap of 3.06 eV without spin–orbit coupling.", "Within 0.3 eV of their top, the valence bands have maxima at Γ (one valley).", "The sums count the calculated bands' states within 1.2 eV of the band edges, with BoltzTraP2's limit on the Fermi function's argument (fd._FD_XMAX) set to 60. For the second set, our script finds the mean squared velocity at each energy in bins of 0.005 meV, on up to eight randomly shifted k-meshes.", "BoltzTraP2 interpolated the bands from 186 k-points that symmetry leaves distinct, and misses further points near the edges by about 1 meV. The crystal's lattice planes lie up to 8.7 Å apart, so each k-point near a band edge was put on a line of 12 across the zone, at right angles to those planes. As a check, the sums were repeated with lines of half as many, and with a Fourier series that is smoother from one line to the next, each time with other random shifts. That changes the given tables of Seebeck coefficients and conductivities by 5% or less, with a coefficient's size taken as at least 86 μV/K and at most 500. Any that it changes by over 5%, or doesn't give, is null, as is an axis's coefficient wherever its conductivity is. So is any mass or power factor that rests on one, or itself changes by over 10%, or whose best doping isn't settled."]}, "run_times": {"this_property": ["r²SCAN+SOC single point with band energies, 3 runs (18 atoms, 75 k-points): from 9 s (bands at 22 k-points) to 13 s (bands at 47 k-points) on 16 vCPUs (AMD EPYC), summing to 34 s.", "r²SCAN+SOC single point with band energies (18 atoms, 75 k-points, bands at 115 k-points): 2.0 min on 4 vCPUs (Intel Xeon).", "BoltzTraP2, band interpolation and Boltzmann transport, 3 runs (18 atoms, 8 bands): from 16 s (186 irreducible k-points) to 17 s (132 irreducible k-points) on 4 vCPUs (AMD EPYC), summing to 50 s.", "BoltzTraP2, band interpolation and search for valleys (18 atoms, 8 bands, 77 irreducible k-points): 2 s on 4 vCPUs (Intel Xeon).", "Together these used 20 vCPU-minutes."]}}